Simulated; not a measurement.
{"formula": "Co2Ir", "space_group": "Cmcm", "property": "plasma frequency and Fermi velocity", "method": {"name": "r²SCAN", "program": "The DFT code and BoltzTraP2 26.3.1", "known_error": "In our tests on 28 metals, its plasma frequencies missed the measured ones by 13% in the median and were mostly too high, most of all in the magnets Fe and FeSn, at 1.7 and 2.6 times the measured."}, "notes": ["BoltzTraP2 interpolated the bands from 1128 irreducible k-points. The sums over the Fermi surface are at 300 K, without spin–orbit coupling. The plasma frequency is Drude's, unscreened. All electrons are taken to have one mean free path λ, which isn't calculated. Correlations that make electrons heavier are left out.", "These are the figures of the magnetic order that is given, and can change much with that order.", "The remaining notes are on the crystal's structure and ground state.", "r²SCAN puts the magnetic metals Cr, Fe and Co too low in energy beside many of their compounds, so one that has been made can seem unstable, most of all where that element is among its competing phases.", "The magnetic orders were compared without spin–orbit coupling, which is strong on Ir, and can change which is lowest.", "r²SCAN can give a metal moments that are too large, or that the real one lacks, and can choose the wrong order."], "caution": "The crystal's structure or ground state is in some doubt; see the notes after the results.", "structure": {"cell": {"a": 2.642, "b": 13.292, "c": 4.16}, "sites": [["Co", "4c", 0, 0.0586, 0.25], ["Co", "4c", 0, 0.7224, 0.25], ["Ir", "4c", 0, 0.3897, 0.25]], "relaxed_in": "r²SCAN", "starting_structure": "a calculated one from the Alexandria database"}, "values": {"plasma_frequency_eV": 5.31, "rms_fermi_velocity_1e5_m_per_s": 3.91, "resistivity_times_mean_free_path_1e-16_ohm_m2": 7.7, "lowest_plasma_frequency_eV": 3.91, "highest_plasma_frequency_eV": 5.93, "resistivity_times_mean_free_path_along_best_axis_1e-16_ohm_m2": 5.94, "resistivity_times_mean_free_path_along_worst_axis_1e-16_ohm_m2": 14.2, "spin_polarisation_of_current_percent": 13}, "ground_state": {"method": "r²SCAN", "program": "dft", "energy_above_hull_meV_per_atom": 37, "magnetic_order": "ferromagnetic"}, "notes_on_the_results": {"notes": ["The plasma frequency is 5.93 eV along a, 5.85 along c and 3.91 along b, with a root mean square of 5.31.", "The resistivity times λ is 5.94 × 10⁻¹⁶ Ω m² along c, 6.63 along a and 14.2 along b, with a harmonic mean of 7.70.", "The mean plasma frequency is 4.00 eV for the majority spin and 3.49 eV for the minority spin, which add in squares. In these sums the two spins have 0.27 and 0.59 states per eV and atom, with root-mean-square velocities of 5.24 and 3.11 × 10⁵ m/s. With one relaxation time, the current's spin polarisation is 13%, in favour of the majority spin.", "The remaining notes are on the crystal's structure and ground state.", "Another structure of this formula, one from Alexandria in space group Cm, lies 16 meV per atom below the crystal."]}, "run_times": {"this_property": ["r²SCAN single point with band energies, 6 runs (6 atoms, 1,260 k-points, spin-polarised): from 15 s (bands at 186 k-points) to 21 s (bands at 465 k-points) on 16 vCPUs (AMD EPYC), summing to 1.9 min.", "BoltzTraP2, band interpolation and Boltzmann transport, 3 runs (6 atoms, 18 bands): from 30 s (465 irreducible k-points) to 49 s (1,128 irreducible k-points) on 4 vCPUs (AMD EPYC), summing to 1.9 min.", "Together these used 37 vCPU-minutes."]}}